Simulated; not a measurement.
{"material": "amorphous SiO₂/largely crystalline HfO₂ with an oxide layer of 75% Gd and 25% Be", "family": "dipole layers between amorphous silica and largely crystalline hafnia", "design": {"dopant": "Be", "codopant": "Gd", "share": 75}, "added_cations_1e14_per_cm2": {"Be": 1.81, "Gd": 5.44}, "method": "Learned potentials made this structure. NEP89 quenched the two films, and PET-MAD relaxed them, and then, with every mass set to 25 u, melted the middle of the stack at 5000 K, held it at 3200 K for 4.5 ps, cooled it to 1400 K in 9 ps and then to 100 K, and relaxed it. r²SCAN in VASP at 420 eV (PAW, Γ point, dipole correction) then relaxed it for up to 12 steps, towards 0.12 eV/Å. Atoms tagged 0 stayed where the potentials put them, and those tagged 2 moved as one body. A threshold shift is the vacuum step of a blank, which is the same stack with a layer of HfO₂, less this stack's. The learned potential is poor for open 4f shells, so it melted Y in place of Gd, and only the DFT relaxation tells the two apart. There Gd is trivalent, with its 4f electrons held in the core, so their levels are left out of the gap. Our DFT code has no PAW file of Eu, Gd or Yb with 4f in the core, so VASP calculated these cells. The undoped ones are our DFT code's.", "check_against_measurements": "This method missed its check: for six elements, differences between mean shifts were 0.32 V off, where 0.25 was allowed and predicting no change gives 0.44. That supports a large change's direction, and not its size. The other quantities are unchecked. No measured shift was compared for Be. Measured with Gd alone, in other stacks: about −0.35 V from a cap of unknown dose, though +0.11 V without the gate's silicon overlayer (Caraveo-Frescas et al., Applied Physics Letters, 2012).", "limits": "There is no silicon channel, gate metal or fixed charge, and the layer was put at the interface by hand. The potentials have no explicit long-range electrostatics. PET-MAD's energies favour large dipoles more than r²SCAN's do, so it probably exaggerates differences between layers. The slab's free faces can set its gap. The melt's height is fixed by an assumed volume for each oxide, which the added thickness mostly repeats.", "note": "This is one small glass. Its step scatters from glass to glass by 0.6 to 1.2 V, depending on the layer, so only the mean of many is a prediction. A state's shares are of its weight inside VASP's PAW spheres, and another division would give other shares.", "zero_of_the_shifts": "The blank only adds HfO₂ to HfO₂, which should shift nothing, yet its vacuum step lies 0.26 ± 0.05 V from that of the stack with no layer, for an unknown cause. So the zero of these shifts is unsure by about that much, and those from the blank were mostly more negative than the measured ones.", "threshold_shift_of_all_cells_V": {"mean": -0.339, "standard_error": 0.062, "cells": 125, "mean_from_the_stack_with_no_layer": -0.072}, "r2SCAN": {"vacuum_step_hafnia_less_silica_eV": -0.912, "slab_gap_eV": 4.222, "highest_filled_state_shares": {"O": 0.94, "Si": 0.0, "Hf": 0.05, "Gd": 0.01, "Be": 0.0}, "lowest_empty_state_shares": {"O": 0.19, "Si": 0.0, "Hf": 0.79, "Gd": 0.02, "Be": 0.0}, "threshold_shift_V": -0.233, "largest_force_left_eV_per_angstrom": 0.102, "dopants": {"Be": {"effective_coordination_number": 3.86, "oxygen_bond_angstrom": 1.643, "share_of_its_oxygens_on_Si": 0.5, "share_of_its_oxygens_on_Hf": 0.33}, "Gd": {"effective_coordination_number": 5.89, "oxygen_bond_angstrom": 2.315, "share_of_its_oxygens_on_Si": 0.47, "share_of_its_oxygens_on_Hf": 0.59}}, "Si_O_Si_bridges": 40, "oxygens_on_one_Si": 16, "O_O_bonds": 0}, "structure_from_the_learned_potentials": {"cell_angstrom": [10.5, 10.5, 29.0], "elements": "O O O O O O O O O Si O O Si Si O Si Si Si O O O O O O O Si O O O O O Si O O O O O O O O O O Si Si Si O Si O O O Si O O O Si Si O O Si Si Si O Si O Si Si O O Si O Si Si O Hf O O Hf Hf Hf O O Hf Hf O O O O Hf O O O O Hf Hf Hf Hf Hf O O O O Hf Hf O O O Hf O Hf O O O Hf Hf O O Hf O O Hf O Hf O O O Hf Hf O O O O O O Hf O O O O O O O O O O O O Gd Gd Gd O O O Gd Gd O Be O Be O Gd O O O", "tags": "0110111011010100010100100010011100100001110011011111110100010000010011112111221212211112112211111122211222221222112122222212122111112212221211111111111111111111111", "positions_angstrom": [[2.528, 2.356, 7.932], [2.472, 7.451, 11.275], [9.672, 0.436, 10.796], [9.384, 2.866, 5.659], [2.704, 1.514, 12.818], [9.206, 4.352, 12.227], [7.088, 0.213, 15.312], [5.701, 1.542, 8.317], [4.161, 1.928, 10.542], [2.406, 8.333, 9.903], [9.777, 0.232, 5.929], [0.222, 6.304, 12.067], [1.121, 2.605, 8.706], [9.242, 0.271, 12.386], [4.651, 5.591, 5.389], [5.046, 5.304, 8.543], [5.757, 1.38, 6.704], [10.086, 9.659, 9.878], [10.267, 6.33, 7.745], [8.859, 1.612, 13.174], [6.161, 8.542, 8.047], [0.676, 4.146, 8.549], [4.712, 4.495, 15.046], [8.3, 8.687, 6.377], [2.06, 7.514, 8.53], [2.782, 2.344, 6.313], [2.18, 10.346, 15.011], [6.246, 7.569, 5.604], [6.214, 5.723, 7.512], [9.268, 8.37, 10.443], [1.207, 9.447, 9.974], [9.285, 5.8, 11.518], [2.756, 3.814, 5.625], [6.211, 10.37, 6.23], [4.487, 0.456, 14.799], [10.495, 1.789, 7.864], [9.468, 9.701, 8.383], [2.093, 6.323, 6.22], [4.251, 1.66, 6.091], [3.946, 8.927, 9.652], [1.494, 2.103, 10.246], [6.474, 8.442, 10.609], [6.706, 8.83, 6.55], [8.045, 3.649, 6.245], [6.003, 4.892, 14.156], [6.155, 1.411, 13.126], [3.29, 5.213, 6.208], [3.896, 7.873, 14.474], [0.001, 10.132, 13.151], [4.918, 6.574, 9.586], [3.025, 1.089, 14.408], [5.269, 4.032, 9.497], [8.092, 9.592, 12.357], [5.912, 9.145, 13.551], [1.117, 7.121, 7.259], [5.986, 0.198, 14.1], [1.428, 1.684, 5.664], [7.371, 4.934, 5.417], [9.78, 4.975, 8.511], [2.781, 2.277, 11.307], [6.162, 5.963, 5.906], [6.855, 2.518, 6.269], [9.676, 9.382, 6.812], [8.59, 4.231, 7.685], [10.389, 1.69, 6.233], [5.391, 8.198, 9.438], [3.717, 4.89, 7.738], [0.492, 8.458, 6.567], [7.919, 8.329, 11.365], [9.208, 5.452, 9.925], [5.508, 2.386, 9.696], [5.504, 7.912, 14.525], [3.549, 9.201, 23.611], [4.302, 3.441, 16.632], [10.416, 0.97, 16.087], [0.292, 10.161, 19.962], [1.8, 2.8, 23.181], [1.801, 8.049, 23.178], [0.347, 9.462, 14.9], [7.052, 6.76, 23.547], [8.089, 0.741, 17.628], [3.549, 5.385, 22.08], [5.3, 8.049, 23.179], [9.029, 8.938, 18.449], [5.239, 10.265, 17.813], [2.776, 2.331, 15.496], [6.689, 0.046, 19.954], [0.054, 0.136, 22.08], [0.802, 1.843, 18.442], [0.103, 4.327, 19.966], [0.048, 3.951, 23.604], [5.299, 9.516, 21.791], [1.84, 8.888, 19.527], [5.224, 9.167, 19.509], [5.392, 4.42, 19.462], [7.509, 9.334, 16.893], [6.297, 1.474, 18.493], [0.096, 3.561, 14.909], [0.051, 6.762, 23.547], [3.552, 1.511, 23.553], [1.801, 4.265, 21.789], [8.356, 7.373, 19.462], [2.766, 6.145, 18.073], [8.802, 9.52, 21.787], [1.802, 1.538, 21.599], [8.804, 6.79, 21.593], [8.8, 2.798, 23.173], [0.051, 9.203, 23.605], [10.21, 0.135, 18.047], [7.047, 3.949, 23.6], [5.297, 1.537, 21.593], [7.051, 1.51, 23.544], [8.885, 4.211, 19.01], [0.795, 2.801, 16.552], [5.3, 6.788, 21.595], [8.055, 6.802, 11.928], [5.298, 2.799, 23.174], [8.8, 4.268, 21.786], [8.806, 1.54, 21.591], [0.05, 5.384, 22.079], [1.803, 6.787, 21.595], [7.05, 0.133, 22.078], [9.017, 6.033, 18.296], [3.55, 3.952, 23.606], [2.256, 4.071, 17.526], [7.049, 5.385, 22.078], [3.55, 0.134, 22.084], [7.101, 3.126, 19.322], [4.503, 2.669, 18.781], [7.283, 3.964, 14.489], [3.48, 5.026, 19.971], [3.471, 10.121, 20.022], [1.803, 9.513, 21.787], [8.802, 8.052, 23.175], [7.104, 5.541, 19.972], [3.55, 6.76, 23.55], [0.051, 1.51, 23.55], [5.298, 4.266, 21.784], [4.791, 5.15, 17.721], [7.051, 9.201, 23.604], [6.676, 8.017, 18.646], [1.454, 9.567, 17.64], [1.22, 7.868, 14.103], [9.36, 3.335, 17.297], [2.414, 5.897, 13.436], [2.605, 3.847, 11.703], [3.589, 9.066, 16.464], [7.356, 3.014, 12.321], [0.792, 4.338, 13.108], [9.161, 8.992, 15.882], [6.877, 2.257, 10.44], [6.222, 6.516, 14.192], [1.948, 3.137, 19.736], [8.207, 2.215, 15.568], [6.059, 2.478, 16.676], [2.529, 7.014, 14.671], [3.717, 7.986, 18.568], [1.454, 7.118, 12.668], [1.303, 7.048, 19.021], [3.844, 5.613, 11.824], [2.546, 6.926, 16.298], [5.63, 4.616, 12.576], [5.856, 8.361, 16.05]]}, "structure_after_r2SCAN": {"cell_angstrom": [10.5, 10.5, 29.0], "elements": "O O O O O O O O O Si O O Si Si O Si Si Si O O O O O O O Si O O O O O Si O O O O O O O O O O Si Si Si O Si O O O Si O O O Si Si O O Si Si Si O Si O Si Si O O Si O Si Si O Hf O O Hf Hf Hf O O Hf Hf O O O O Hf O O O O Hf Hf Hf Hf Hf O O O O Hf Hf O O O Hf O Hf O O O Hf Hf O O Hf O O Hf O Hf O O O Hf Hf O O O O O O Hf O O O O O O O O O O O O Gd Gd Gd O O O Gd Gd O Be O Be O Gd O O O", "tags": "0110111011010100010100100010011100100001110011011111110100010000010011112111221212211112112211111122211222221222112122222212122111112212221211111111111111111111111", "positions_angstrom": [[2.528, 2.356, 7.932], [2.454, 7.485, 11.265], [9.662, 0.454, 10.772], [9.384, 2.866, 5.659], [2.692, 1.475, 12.746], [9.214, 4.356, 12.183], [7.066, 0.126, 15.203], [5.701, 1.542, 8.317], [4.187, 1.911, 10.509], [2.399, 8.352, 9.893], [9.777, 0.232, 5.929], [0.214, 6.316, 12.004], [1.121, 2.605, 8.706], [9.253, 0.25, 12.36], [4.651, 5.591, 5.389], [5.046, 5.304, 8.543], [5.757, 1.38, 6.704], [10.082, 9.667, 9.871], [10.267, 6.33, 7.745], [8.884, 1.589, 13.156], [6.161, 8.542, 8.047], [0.676, 4.146, 8.549], [4.671, 4.439, 14.931], [8.3, 8.687, 6.377], [2.06, 7.514, 8.53], [2.782, 2.344, 6.313], [2.164, 10.295, 14.913], [6.246, 7.569, 5.604], [6.214, 5.723, 7.512], [9.26, 8.381, 10.437], [1.204, 9.468, 9.945], [9.275, 5.814, 11.491], [2.756, 3.814, 5.625], [6.211, 10.37, 6.23], [4.475, 0.387, 14.69], [10.495, 1.789, 7.864], [9.468, 9.701, 8.383], [2.093, 6.323, 6.22], [4.251, 1.66, 6.091], [3.937, 8.947, 9.632], [1.492, 2.102, 10.237], [6.461, 8.445, 10.598], [6.706, 8.83, 6.55], [8.045, 3.649, 6.245], [5.987, 4.833, 14.08], [6.158, 1.363, 13.033], [3.29, 5.213, 6.208], [3.876, 7.804, 14.344], [0.014, 10.081, 13.085], [4.904, 6.588, 9.566], [3.016, 1.028, 14.317], [5.293, 4.032, 9.49], [8.08, 9.601, 12.335], [5.876, 9.089, 13.426], [1.117, 7.121, 7.259], [5.975, 0.137, 13.989], [1.428, 1.684, 5.664], [7.371, 4.934, 5.417], [9.78, 4.975, 8.511], [2.806, 2.261, 11.262], [6.162, 5.963, 5.906], [6.855, 2.518, 6.269], [9.676, 9.382, 6.812], [8.59, 4.231, 7.685], [10.389, 1.69, 6.233], [5.38, 8.211, 9.429], [3.717, 4.89, 7.738], [0.492, 8.458, 6.567], [7.905, 8.332, 11.35], [9.175, 5.459, 9.904], [5.531, 2.386, 9.682], [5.481, 7.855, 14.405], [3.537, 9.138, 23.436], [4.276, 3.381, 16.513], [10.412, 0.901, 15.97], [0.265, 10.088, 19.81], [1.788, 2.737, 23.005], [1.788, 7.986, 23.003], [0.331, 9.415, 14.841], [7.04, 6.697, 23.372], [8.06, 0.69, 17.503], [3.537, 5.322, 21.905], [5.288, 7.985, 23.004], [8.974, 8.882, 18.321], [5.247, 10.186, 17.676], [2.763, 2.27, 15.396], [6.669, -0.013, 19.803], [0.041, 0.072, 21.904], [0.78, 1.754, 18.3], [0.088, 4.276, 19.815], [0.036, 3.888, 23.429], [5.286, 9.452, 21.616], [1.826, 8.831, 19.377], [5.205, 9.103, 19.374], [5.387, 4.36, 19.309], [7.469, 9.28, 16.777], [6.271, 1.413, 18.35], [0.058, 3.483, 14.83], [0.039, 6.698, 23.372], [3.539, 1.448, 23.378], [1.788, 4.202, 21.614], [8.326, 7.31, 19.311], [2.752, 6.084, 17.964], [8.79, 9.456, 21.612], [1.79, 1.475, 21.424], [8.791, 6.727, 21.417], [8.788, 2.735, 22.998], [0.039, 9.14, 23.429], [10.171, 0.057, 17.912], [7.035, 3.886, 23.425], [5.284, 1.473, 21.418], [7.039, 1.446, 23.368], [8.867, 4.169, 18.879], [0.783, 2.727, 16.448], [5.288, 6.724, 21.42], [8.042, 6.806, 11.912], [5.286, 2.736, 22.999], [8.787, 4.205, 21.61], [8.793, 1.476, 21.416], [0.037, 5.321, 21.903], [1.79, 6.724, 21.42], [7.038, 0.07, 21.903], [8.997, 5.977, 18.153], [3.538, 3.889, 23.431], [2.241, 4.014, 17.389], [7.037, 5.322, 21.903], [3.538, 0.071, 21.909], [7.084, 3.073, 19.135], [4.482, 2.618, 18.646], [7.277, 3.955, 14.453], [3.482, 4.995, 19.815], [3.456, 10.077, 19.858], [1.791, 9.45, 21.612], [8.789, 7.988, 23.0], [7.089, 5.473, 19.815], [3.538, 6.697, 23.375], [0.038, 1.447, 23.375], [5.285, 4.203, 21.609], [4.784, 5.078, 17.583], [7.038, 9.138, 23.428], [6.638, 7.949, 18.526], [1.401, 9.487, 17.491], [1.209, 7.834, 14.053], [9.374, 3.266, 17.21], [2.377, 5.854, 13.381], [2.667, 3.834, 11.646], [3.571, 9.019, 16.347], [7.387, 2.995, 12.244], [0.796, 4.279, 13.032], [9.133, 8.962, 15.776], [6.929, 2.214, 10.361], [6.182, 6.457, 14.057], [1.971, 3.044, 19.582], [8.211, 2.158, 15.473], [5.998, 2.388, 16.535], [2.507, 6.96, 14.596], [3.689, 7.917, 18.48], [1.433, 7.112, 12.615], [1.281, 7.003, 18.866], [3.874, 5.642, 11.808], [2.555, 6.858, 16.2], [5.643, 4.535, 12.497], [5.852, 8.286, 15.925]]}, "run_times": ["melt and quench of 2 cells with the learned potential PET-MAD, 64 runs (163 atoms): 2,070 to 7,181 s each on 4 vCPUs (AMD EPYC, Intel Xeon).", "r²SCAN relaxation in VASP, 127 runs (163 atoms): 736 to 7,932 s each on 16 vCPUs (AMD EPYC, Intel Xeon).", "HSE06 single point in VASP, 4 runs (163 atoms): 1,262 to 3,246 s each on 16 vCPUs (AMD EPYC)."]}